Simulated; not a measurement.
{"formula": "LiTl2MoCl6", "space_group": "R-3m", "property": "effective masses", "method": {"name": "r²SCAN+U+rVV10 without spin–orbit coupling or phonons, as the bare bands' conductivity masses, averaged over each edge's carriers at 300 K", "program": "The DFT code and BoltzTraP2 26.3.1"}, "notes": ["A carrier's mass is the harmonic mean over directions.", "The distance to the next band is the least at one k-point, among the states within 0.1 eV of the edge.", "The masses are averaged over magnetic domains.", "Spin–orbit coupling on its heavy atoms can change the masses markedly.", "The moments are held in their order, which a real crystal may have lost at 300 K. Another order, even of nearly the same energy, can halve or double a heavy mass.", "These masses can depend strongly on the U, and with the same U two codes differed by a quarter in one of our tests. Real carriers in such a crystal may hop as small polarons, which are left out.", "The remaining notes are on the crystal's structure and ground state.", "r²SCAN+U+rVV10 can choose the wrong magnetic order, or give one to a crystal that really has none."], "caution": "Some of these results are doubtful; see the notes after them.", "structure": {"cell": {"a": 6.956, "c": 35.1}, "sites": [["Li", "6c", 0, 0, 0.0862], ["Tl", "6c", 0, 0, 0.2055], ["Tl", "6c", 0, 0, 0.3726], ["Mo", "3a", 0, 0, 0], ["Mo", "3b", 0, 0, 0.5], ["Cl", "18h", 0.165, 0.835, 0.9587], ["Cl", "18h", 0.1656, 0.8344, 0.5404]], "relaxed_in": "r²SCAN+U+rVV10 (U = 2.7 eV on Mo)", "starting_structure": "a calculated one from the Alexandria database"}, "values": {"electron_mass_mₑ": 2.1, "electron_masses_by_direction_mₑ": {"in the ab plane": 1.7, "along c": 4.5}, "electron_density_of_states_mass_mₑ": 2.1, "effective_density_of_conduction_states_at_300_K_per_cm3": 7.6e+19, "distance_to_the_next_conduction_band_of_its_spin_eV": 0.04, "hole_mass_mₑ": 5.0, "hole_masses_by_direction_mₑ": {"in the ab plane": 3.6, "along c": 23}, "hole_density_of_states_mass_mₑ": 6.1, "effective_density_of_valence_states_at_300_K_per_cm3": 3.8e+20, "distance_to_the_next_valence_band_of_its_spin_eV": 0.0}, "ground_state": {"method": "r²SCAN+U+rVV10", "program": "dft", "energy_above_hull_meV_per_atom": 0, "magnetic_order": "antiferromagnetic"}, "notes_on_the_results": {"notes": ["The magnetic cell is twice as large as the crystal's primitive cell. That folds the bands, so the next band can be the same one, brought from another wavevector.", "The remaining notes are on the crystal's structure and ground state.", "The ground state's band edges weren't searched for again with spin–orbit coupling, so its gap with that may be too wide.", "The gap in r²SCAN+U+rVV10 may be too narrow, but a U on Mo or W can also open a gap in a crystal that is really a metal."], "on_the_method": {"known_error": "We have no test on magnets or on bands as narrow as its holes', whose masses depend strongly on the functional and the U, and whose real carriers often hop as small polarons."}}, "run_times": {"this_property": ["r²SCAN+U+rVV10 single point with band energies, 8 runs (40 atoms, 54 k-points, spin-polarised): from 93 s (bands at 132 k-points) to 7.1 min (bands at 160 k-points) on 16 vCPUs, summing to 38 min.", "BoltzTraP2, band interpolation and Boltzmann transport (40 atoms, 24 bands, 398 irreducible k-points): 4 s on 4 vCPUs (AMD EPYC).", "Together these used 10 vCPU-hours."]}}